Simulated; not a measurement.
{"formula": "CuVO3", "space_group": "R-3", "property": "elastic stiffness", "method": {"name": "r²SCAN, from the stresses under strains of about 1% with the atoms relaxed, at 0 K", "program": "dft", "known_error": "In our tests of r²SCAN on semiconductors and insulators without moments, the bulk modulus was typically 6% from the measured one (167 crystals), and the shear modulus 4%, mostly too high (57)."}, "notes": ["The constants are the independent ones, in Voigt's notation, with x along a and y in the plane of a and b.", "The first three moduli are a polycrystal's, as Hill's means of Reuss's and Voigt's bounds, and they give the sound speeds and the Debye temperature. The hydrostatic bulk modulus is a single crystal's, in the limit of zero pressure. The minimum conductivity is Cahill's estimate of what vibrations alone would carry in the same solid fully disordered, at high temperature, and isn't the crystal's.", "An elastically stable crystal can still have unstable vibrations.", "The remaining notes are on the crystal's structure and ground state.", "r²SCAN puts Cu's and Ag's filled d levels too high, so such a compound's gap is typically 0.8 to 1.5 eV too narrow, and can close."], "caution": "Some of these results are doubtful; see the notes after them.", "structure": {"cell": {"a": 4.929, "c": 14.057}, "sites": [["Cu", "6c", 0, 0, 0.1415], ["V", "6c", 0, 0, 0.3552], ["O", "18f", 0.0078, 0.37, 0.9237]], "relaxed_in": "r²SCAN", "starting_structure": "a calculated one from the Materials Project"}, "values": {"bulk_modulus_GPa": 168, "shear_modulus_GPa": 37.9, "young_modulus_GPa": 106, "poisson_ratio": 0.4, "elastically_stable": true, "elastic_constants_GPa": {"C11": 300, "C12": 158, "C13": 105, "C33": 215, "C44": 18.4, "C14": 16.1, "C15": -10.0}, "density_g_per_cm3": 5.47, "hydrostatic_bulk_modulus_GPa": 163, "bulk_modulus_bounds_GPa": [163, 172], "shear_modulus_bounds_GPa": [24.6, 51.2], "universal_anisotropy_index": 5.5, "bulk_over_shear_modulus": 4.43, "young_moduli_along_x_y_z_GPa": [159, 159, 166], "linear_compressibilities_along_x_y_z_per_TPa": [1.44, 1.44, 3.25], "longitudinal_sound_speed_km_per_s": 6.32, "transverse_sound_speed_km_per_s": 2.63, "mean_sound_speed_km_per_s": 2.98, "debye_temperature_K": 413, "minimum_lattice_thermal_conductivity_W_per_m_K": 1.4}, "ground_state": {"method": "r²SCAN", "program": "dft", "energy_above_hull_meV_per_atom": 0, "magnetic_order": "none"}, "notes_on_the_results": {"notes": ["The crystal is so anisotropic that its polycrystal's shear modulus, and what follows from that, is only a rough guide."]}, "run_times": {"this_property": ["r²SCAN relaxation in a fixed cell for the elastic constants, 5 runs (10 atoms, 675 k-points): from 8 s (2 steps) to 77 s (7 steps) on 16 vCPUs (AMD EPYC), summing to 4.7 min."]}}